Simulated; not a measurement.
{"formula": "Ca3Pd4Ga7", "space_group": "C2/m", "property": "electric field gradients and quadrupole couplings", "method": {"name": "r²SCAN", "program": "our DFT code", "known_error": "In our tests on 74 crystals, 83 quadrupole couplings of various elements lay typically 10% from the measured ones, and within 25% four times in five, though small ones can be far off."}, "notes": ["The gradients are for atoms at rest. Vzz is the tensor's principal value of largest size. A coupling is the size of eQVzz/h, for the isotope's tabulated quadrupole moment Q (Stone, IAEA, INDC(NDS)-0833, 2021). A site's number counts its element's sites in the structure's order."], "caution": "Some of these results are doubtful; see the notes after them.", "values": {"sites": {"Ca1": {"Vzz_1e21_V_per_m2": 1.29, "asymmetry": 0.17, "isotope": "43Ca", "quadrupole_coupling_size_MHz": 1.27, "highest_NQR_line_MHz": 0.272}, "Ca2": {"Vzz_1e21_V_per_m2": 1.48, "asymmetry": 0.53, "isotope": "43Ca", "quadrupole_coupling_size_MHz": 1.46, "highest_NQR_line_MHz": 0.303}, "Pd1": {"Vzz_1e21_V_per_m2": 9.43, "asymmetry": 0.42, "isotope": "105Pd", "quadrupole_coupling_size_MHz": 150, "highest_NQR_line_MHz": 43.7}, "Pd2": {"Vzz_1e21_V_per_m2": -5.34, "asymmetry": 0.21, "isotope": "105Pd", "quadrupole_coupling_size_MHz": 85.3, "highest_NQR_line_MHz": 25.4}, "Ga1": {"Vzz_1e21_V_per_m2": 4.48, "asymmetry": 0.85, "Vzz_axis": "along b", "isotope": "69Ga", "quadrupole_coupling_size_MHz": 18.5, "highest_NQR_line_MHz": 10.3}, "Ga2": {"Vzz_1e21_V_per_m2": 5.42, "asymmetry": 0.06, "Vzz_axis": "at 86° to its shortest bond (to Pd)", "isotope": "69Ga", "quadrupole_coupling_size_MHz": 22.4, "highest_NQR_line_MHz": 11.2}, "Ga3": {"Vzz_1e21_V_per_m2": 4.24, "asymmetry": 0.43, "Vzz_axis": "towards a neighbouring Pd", "isotope": "69Ga", "quadrupole_coupling_size_MHz": 17.5, "highest_NQR_line_MHz": 9.04}, "Ga4": {"Vzz_1e21_V_per_m2": -6.17, "asymmetry": 0.84, "Vzz_axis": "at 20° to its shortest bond (to Pd)", "isotope": "69Ga", "quadrupole_coupling_size_MHz": 25.5, "highest_NQR_line_MHz": 14.2}}}, "structure": {"cell": {"a": 15.61, "b": 4.33, "c": 9.206, "beta": 123.69}, "sites": [["Ca", "2a", 0, 0, 0], ["Ca", "4i", 0.3039, 0, 0.3012], ["Pd", "4i", 0.1221, 0, 0.8438], ["Pd", "4i", 0.3377, 0, 0.7042], ["Ga", "2c", 0, 0, 0.5], ["Ga", "4i", 0.1452, 0, 0.4231], ["Ga", "4i", 0.322, 0, 0.9709], ["Ga", "4i", 0.4983, 0, 0.2883]], "relaxed_in": "r²SCAN", "starting_structure": "a calculated one from the Alexandria database"}, "ground_state": {"method": "r²SCAN", "program": "our DFT code", "energy_above_hull_meV_per_atom": 34, "magnetic_order": "none"}, "notes_on_the_results": {"notes": ["By Löwdin's projections, Ga1's p orbital along the axis of Vzz holds 0.68 electrons, and the two across it 0.76 each on average; Ga2's p orbital along the axis of Vzz holds 0.64 electrons, and the two across it 0.76 each on average; Ga4's p orbital along the axis of Vzz holds 0.81 electrons, and the two across it 0.70 each on average. These counts move charge from anions to cations, so they compare only between sites with like neighbours, and to about 0.03 electron. In our tests an imbalance of under 0.2 electron followed the gradient poorly.", "The gradient at Pd1 and Pd2 is what is left of large parts that cancel. In our repeats of gradients over 0.3 × 10²¹ V/m² that passed our other checks, our DFT code's and VASP's sizes differed by over a quarter at 3 of 36 sites of Pd and 12 of 55 of Pt.", "At Ca1, Ca2, Pd1 and Pd2, a coarser mesh of k-points may change the gradient by up to a quarter, or by 0.04 × 10²¹ V/m² where it is small.", "Where the asymmetry is near 1, Vzz's sign and axis say little."]}, "run_times": {"this_property": ["Our DFT code, r²SCAN single point with electric field gradients, 2 runs (14 atoms): 12 s (400 k-points) and 35 s (756 k-points) on 16 vCPUs.", "Our DFT code, r²SCAN single point (14 atoms, 400 k-points): 26 s on 16 vCPUs (AMD EPYC).", "Together these used 19 vCPU-minutes."]}}